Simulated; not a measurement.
{"formula": "Mn3Sn2", "space_group": "Pnma", "property": "dilute substitutional solute", "of": {"solute": "Ca"}, "method": {"name": "r²SCAN supercell, relaxed in a fixed cell and corrected for its strain", "program": "dft", "known_error": "In pure non-magnetic metals, plain r²SCAN missed 22 measured heats of solution by 0.13 eV on average and up to 0.5, 32 changes of volume by 0.6 Å³ and up to 3.8, with transition metals' the worst, and 18 bindings with a vacancy by 0.07 eV and up to 0.2, and all three heats at saturation were 0.3 to 0.7 eV too high; no compound was checked; no magnet was checked in this functional."}, "notes": ["One atom of Ca took the place of one of Mn or Sn in a ferromagnetic supercell of 60 atoms that repeats every 9.4 Å, and the atoms were relaxed in the fixed cell. Each of four unlike sites was calculated.", "An element's sites are numbered in the order in which the structure lists them.", "The values leave out spin–orbit coupling.", "The remaining notes are on the crystal's structure and ground state.", "r²SCAN can give a metal moments that are too large, or that the real one lacks, and can choose the wrong order.", "r²SCAN's large moments on Mn made several metals' volumes over 5% too large in our tests."], "caution": "The crystal's structure or ground state is in some doubt; see the notes after the results.", "values": {"replaces": "Mn", "site": ["Mn", "8d", 0.2339, 0.5074, 0.8691], "heat_of_solution_from_its_element_eV": 0.35, "chemical_potential_of_the_replaced_atom_for_that_heat_from_its_element_eV": -0.1, "heat_of_solution_at_saturation_eV": 1.9, "change_of_volume_Å3_per_solute_atom": 25.0}, "structure": {"cell": {"a": 7.609, "b": 5.597, "c": 8.669}, "sites": [["Mn", "4c", 0.0892, 0.25, 0.1209], ["Mn", "8d", 0.2339, 0.5074, 0.8691], ["Sn", "4c", 0.4019, 0.25, 0.6408], ["Sn", "4c", 0.4388, 0.25, 0.0954]], "relaxed_in": "r²SCAN", "starting_structure": "a calculated one from the Materials Project"}, "ground_state": {"method": "r²SCAN", "program": "dft", "energy_above_hull_meV_per_atom": 0, "magnetic_order": "ferromagnetic", "kind_of_order_is_decided_in_this_method": false}, "notes_on_the_results": {"notes": ["Its heat of solution on Mn2 is 0.35 eV, counted from fcc Ca (space group Fm-3m). That is for the growth of the host that favours the solute most, with a chemical potential, counted from the element at 0 K, of −0.10 eV for Mn, in equilibrium with elemental Sn. The heat would be 0.45 eV on Sn2, 0.79 eV on Mn1 and 1.29 eV on Sn1, in the growth that favours each. So those differences needn't be site preferences. The Ca prefers the site of Mn2 to that of Sn2 by 0.19 eV where the host is grown poorest in Mn, and the site of Mn2 to that of Sn2 by 0.05 eV where it is poorest in Sn. At saturation the heat on Mn2 is 1.90 eV, with chemical potentials, counted from the elements at 0 K, of −1.50 eV for Ca and −0.05 eV for Mn, in equilibrium with solid CaSn₂ (structure by analogy) and solid CaMnSn from the Materials Project. That heat depends on how stable solid CaSn₂ really is, for which only a predicted structure was used. The higher the heat at saturation, the less dissolves.", "With the Ca on Mn2, relaxing moves the nearest atoms: 5 Mn by 0.09 Å outwards on average; 6 Sn by 0.15 Å outwards on average. The Ca ends 0.04 Å off the site, and as nearest neighbours has 5 Mn at 2.85 to 2.95 Å and 6 Sn at 2.91 to 3.16 Å. By the cell's stress and the host's bulk modulus, each atom of Ca would swell the crystal by 25.0 Å³, or 136% of a mean atom's volume. For the fixed cell's strain, 0.08 eV has been taken off its energy there. For a large misfit, larger cells changed the heats by up to 0.2 eV in our three tests, and may change them by more. The Ca has next to no moment. It changes the crystal's net moment by −4.05 μB.", "On Sn2 the Ca would change the volume by +14.4 Å³, and has 8 Mn at 2.90 to 3.40 Å and 2 Sn at 3.24 Å. On Mn1 it would change the volume by +29.3 Å³, and has 5 Sn at 2.86 to 2.94 Å and 6 Mn at 2.93 to 3.01 Å. On Sn1 it would change the volume by +14.1 Å³, and has 9 Mn at 2.79 to 3.17 Å.", "No site between the atoms was calculated. Each cell was relaxed again after the Ca had been pushed 0.3 Å off its place, so that no symmetry could hold it. That gained no more than 0.02 eV. A lower form may still have been missed. Zero-point motion and the entropy of vibrations are left out.", "The remaining notes are on the crystal's structure and ground state.", "Learned potentials relaxed some other structures of this formula and put them higher, and DFT didn't calculate them, so one may still be lower.", "The magnetic order is undecided, since the lowest states are too close to rank with confidence."]}, "run_times": {"this_property": ["Choice of a supercell: 3 s on 16 vCPUs (AMD EPYC).", "r²SCAN single point (20 atoms, 420 k-points, spin-polarised): 4.6 min on 16 vCPUs (AMD EPYC).", "r²SCAN single point, 6 runs (spin-polarised): from 4.1 min (20 atoms, 420 k-points) to 13 min (60 atoms, 140 k-points) on 16 vCPUs (AMD EPYC), summing to 57 min.", "r²SCAN relaxation in a fixed cell, 12 runs (60 atoms, 18 k-points, spin-polarised): from 2.8 min (5 steps) to 4.3 min (6 steps) on 16 vCPUs (AMD EPYC), summing to 44 min.", "Together these used 28 vCPU-hours.", "Its runs, timed or not, include those on the perfect crystal, but not any shared ones behind its elements' energies and its competing phases."]}}